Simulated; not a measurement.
{"property": "hyperfine couplings of a paramagnetic defect, as ESR and ENDOR would see them", "host": "wurtzite ZnO", "formula": "ZnO", "defect": "N on a site of O", "symbol": "N_O", "charge": 0, "spin_S": "1/2", "method": "Every coupling is calculated by DFT, and not measured, in the plane-wave PAW program VASP 6.6.1 (a patched build), with the tensors as in Szász, Hornos, Marsman and Gali (Phys. Rev. B 88, 075202). Each is under its method's name: the screened hybrid HSE06; DD-PBE0, an unscreened hybrid with a share of 1/ε∞ = 0.229 of exact exchange (with ε∞ from r²SCAN in our DFT code); the meta-GGA r²SCAN; or the GGA PBEsol. With less exact exchange a trapped carrier tends to spread further. The cell has 140 sites, on r²SCAN's lattice from our DFT code, with the Γ point alone, a cutoff of 400 eV and the PAW files N, O and Zn_GW. The starting structure and the spin came from an earlier search over sites, shapes and spins, in r²SCAN and HSE06 in our DFT code. HSE06 relaxed it at that spin, aiming at forces under 0.05 eV/Å. Each method was then made self-consistent at that one structure and spin, from HSE06's orbitals. To show the one k-point's error, which is probably smaller in the hybrids, PBEsol was also run on a 2×2×2 Monkhorst–Pack mesh. The contact term includes VASP's perturbative term for the core's polarisation at N and O, which VASP finds with a GGA's potential in every method. It leaves out the frozen core's polarisation at Zn. The calculation is scalar-relativistic, with no spin–orbit coupling, and so has no g shift and no orbital term. It has no vibrations either. Nuclear spins, moments and abundances are from EasySpin's table, after Stone (IAEA INDC(NDS)-0658 and 0650). For Zn the quadrupole moment is from Stone's later table (INDC(NDS)-0833).", "lab_check": "For nuclei other than transition-metal guests' own, the method passed its check against 73 measured couplings of 45 centres: HSE06's median error in a coupling's size was 7%, with 65 within 30%. DD-PBE0's was 7%, r²SCAN's 10% and PBEsol's 19%. HSE06's median error in 16 measured quadrupole couplings' sizes was 8%, and 58 of 71 centres had the point group of their source's model. Signs weren't checked, and many of the measured values were read from abstracts or from others' tables. Another 8 measured centres have no finished calculation. Its source's model has the point group C3v, so this structure isn't quite the measured one.", "known_error": "In tests in HSE06 on a few centres, the largest coupling of the atom with the most spin changed by up to 7% in a cell twice as large (5 centres, in SiC, AlN, Si₃N₄ and HfO₂), by up to 3% with a higher cutoff and finer grids (9 centres), and by under 1% when relaxed further (10). In the first two of those tests, weaker couplings changed by up to 11% and 6%. All of those were at the Γ point. For five more centres in smaller cells of InGaZnO₄, In₂O₃ and ZnO, three of them at a mean-value point, the higher cutoff and finer grids changed none by over 4%. In narrower gaps the spin reaches further, and the errors are larger: for Se⁺ in Si, in PBEsol, 512 sites on a mesh changed the nearest Si's coupling by about 20%, and a weaker one by over a factor of two. Each PAW file was tested on a few small radicals or free ions, against all-electron X2C in PySCF in the same functional, with the coupling's operator by our own code. Each isotope below has VASP's error in a for the worst test with s-like spin, and for the worst with pure p or d spin, whose a comes from polarisation alone, where there was such a test. Those errors are percentages of the all-electron HSE06 value, and a positive one lies on the side away from zero. With p or d spin, much of r²SCAN's and PBEsol's difference from HSE06 in a is this error in the core's treatment, so b and the atoms' spins compare the functionals more fairly. The field gradients weren't tested in that way. Quadrupole couplings of B, Zn, Ga, Ge and In may be somewhat off. Searching 61 defects again, with three times the random moves, found a lower state at 7 of their 183 stable charges (4%).", "definitions": "Couplings are for H = S·A·I, with the state's whole spin S, and include the sign of the isotope's magnetic moment. The isotropic part a is the contact term. The axial part b is half of the dipolar principal value of largest size, so an axial tensor has a + 2b along its axis and a − b across it. At g = 2, 28.0 MHz splits a line by 1 mT. Vzz is the electric field gradient's principal value of largest size, and η is |Vxx − Vyy|/|Vzz|. In the methods other than HSE06, b and Vzz are from the principal values whose axes lie nearest to HSE06's. An atom's spin is the net spin, in electrons, of all the space that is nearer to it than to any other atom, so a vacancy's is shared among its neighbours. The parts by angular momentum are those within its PAW sphere, which misses much of a diffuse orbital and can take in some of a neighbour's. Places are in Å from the defect's middle. They and the axes are in the Cartesian frame of the primitive cell below. A small v is a vacancy.", "structure_in_HSE06": {"in_words": "One N lies on a 4-fold site of O, with 4 Zn at 1.96 to 2.01 Å.", "atoms_as_element_x_y_z_spin": ["N 0.00 0.00 0.00 0.70", "Zn -0.01 -1.84 0.68 0.02", "Zn 1.66 0.91 0.55 0.03", "Zn -1.67 0.91 0.55 0.03", "Zn -0.01 0.11 -2.01 0.05"]}, "spin_on_all_atoms_by_element": {"HSE06": {"N": 0.69, "O": 0.17, "Zn": 0.13}, "DD-PBE0": {"N": 0.69, "O": 0.17, "Zn": 0.14}, "r²SCAN": {"N": 0.6, "O": 0.23, "Zn": 0.17}, "PBEsol": {"N": 0.47, "O": 0.32, "Zn": 0.2}, "PBEsol on the mesh": {"N": 0.49, "O": 0.31, "Zn": 0.21}}, "isotopes": {"¹⁴N": {"I": "1", "γ/2π_MHz/T": 3.078, "Q_barn": 0.02044, "natural_abundance_percent": 99.632, "tests_on_radicals": {"with s-like spin": {"all_electron_a_in_HSE06_MHz": 127, "VASP's_error_percent": {"HSE06": 2, "r²SCAN": 13, "PBEsol": 5}}, "with pure p spin": {"all_electron_a_in_HSE06_MHz": 26.2, "VASP's_error_percent": {"HSE06": 6, "r²SCAN": 67, "PBEsol": 22}}, "VASP's_error_in_b_in_HSE06_percent": 3}}, "¹⁷O": {"I": "5/2", "γ/2π_MHz/T": -5.774, "Q_barn": -0.0256, "natural_abundance_percent": 0.038, "tests_on_radicals": {"with s-like spin": {"all_electron_a_in_HSE06_MHz": -275, "VASP's_error_percent": {"HSE06": 3, "r²SCAN": 15, "PBEsol": 6}}, "with pure p spin": {"all_electron_a_in_HSE06_MHz": -58.8, "VASP's_error_percent": {"HSE06": 5, "r²SCAN": 69, "PBEsol": 19}}, "VASP's_error_in_b_in_HSE06_percent": 2}}, "⁶⁷Zn": {"I": "5/2", "γ/2π_MHz/T": 2.669, "Q_barn": 0.122, "natural_abundance_percent": 4.1, "tests_on_radicals": {"with s-like spin": {"all_electron_a_in_HSE06_MHz": 577, "VASP's_error_percent": {"HSE06": -2, "r²SCAN": -1, "PBEsol": 0}}, "VASP's_error_in_b_in_HSE06_percent": 3}}}, "about_the_shells": "No symmetry was imposed on the runs. The approximate point group has those of the crystal's operations that keep the nearby atoms within 0.07 Å (0.2 Å in a flexible network, if its bonds match), and the main spins and their couplings within 15%, in HSE06 or on a mesh if one was run. Spins and tensors are averaged over it, since the supercell and its k-point often have less symmetry than the defect. Where they split like nuclei by more than that, the group found is too low. A shell is the nuclei of one element that lie about as far from the defect's middle and whose principal values match within about 5% of the largest, by symmetry or by chance. Its values are their mean, and its place, neighbours and axis are those of one of them. Only the defect's own atoms, those with the most spin and the most strongly coupled are given, and none that lies nearly as close to the defect's image in the next cell. The values are for one frozen structure, whose spin can be gathered on fewer atoms than ESR finds. A real centre that hops or tunnels between like distortions shows their average, and one on another of the host's sites may differ.", "approximate_point_group": "Cs", "shells": [{"nucleus": "¹⁴N", "count": 1, "role": "the defect's own and the one with the most spin in HSE06", "place_Å": "0.00 0.00 0.00", "neighbours": "4 Zn at 1.96 to 2.01 Å", "spin_on_each_atom": {"HSE06": 0.695, "DD-PBE0": 0.687, "r²SCAN": 0.602, "PBEsol": 0.473, "PBEsol on the mesh": 0.487}, "spin_in_its_sphere_in_HSE06": {"s": 0.016, "p": 0.457}, "isotropic_a_MHz": {"HSE06": 19.3, "DD-PBE0": 18.7, "r²SCAN": 39.9, "PBEsol": 13.8, "PBEsol on the mesh": 13.9}, "core's_part_of_a_in_HSE06_MHz": -33.0, "axial_b_MHz": {"HSE06": 32.0, "DD-PBE0": 31.8, "r²SCAN": 28.6, "PBEsol": 21.7, "PBEsol on the mesh": 22.1}, "principal_values_in_HSE06_MHz": [83.4, -12.7, -12.7], "axis_of_b_in_HSE06": "0.00 0.69 0.73", "quadrupole_coupling_eQVzz/h_MHz": {"HSE06": 5.53, "DD-PBE0": 5.47, "r²SCAN": 4.68, "PBEsol": 3.57, "PBEsol on the mesh": 3.64}, "η_in_HSE06": 0.01}, {"nucleus": "¹⁷O", "count": 1, "place_Å": "-0.01 -1.78 -2.59", "from_the_nearest_atom_with_the_most_spin_Å": 3.14, "neighbours": "4 Zn at 1.98 to 1.99 Å", "spin_on_each_atom": {"HSE06": 0.046, "DD-PBE0": 0.046, "r²SCAN": 0.051, "PBEsol": 0.055, "PBEsol on the mesh": 0.055}, "spin_in_its_sphere_in_HSE06": {"s": 0.002, "p": 0.042}, "isotropic_a_MHz": {"HSE06": -12.2, "DD-PBE0": -11.6, "r²SCAN": -12.3, "PBEsol": -7.26, "PBEsol on the mesh": -7.79}, "core's_part_of_a_in_HSE06_MHz": 6.88, "axial_b_MHz": {"HSE06": -8.07, "DD-PBE0": -8.19, "r²SCAN": -8.97, "PBEsol": -9.11, "PBEsol on the mesh": -9.01}, "principal_values_in_HSE06_MHz": [-28.3, -4.13, -4.08], "axis_of_b_in_HSE06": "0.00 0.68 0.73", "quadrupole_coupling_eQVzz/h_MHz": {"HSE06": -0.82, "DD-PBE0": -0.83, "r²SCAN": -0.85, "PBEsol": -0.85, "PBEsol on the mesh": -0.83}, "η_in_HSE06": 0.18}, {"nucleus": "⁶⁷Zn", "count": 1, "place_Å": "-0.01 -1.84 0.68", "from_the_nearest_atom_with_the_most_spin_Å": 1.96, "neighbours": "1 N at 1.96 Å and 3 O at 1.97 to 1.99 Å", "spin_on_each_atom": {"HSE06": 0.022, "DD-PBE0": 0.023, "r²SCAN": 0.03, "PBEsol": 0.036, "PBEsol on the mesh": 0.035}, "spin_in_its_sphere_in_HSE06": {"s": -0.003, "p": 0.003, "d": 0.023}, "isotropic_a_MHz": {"HSE06": -14.7, "DD-PBE0": -14.6, "r²SCAN": -17.4, "PBEsol": -10.5, "PBEsol on the mesh": -11.1}, "axial_b_MHz": {"HSE06": 4.15, "DD-PBE0": 4.22, "r²SCAN": 4.92, "PBEsol": 5.16, "PBEsol on the mesh": 5.06}, "principal_values_in_HSE06_MHz": [-19.3, -18.4, -6.43], "axis_of_b_in_HSE06": "0.00 -0.69 0.73", "quadrupole_coupling_eQVzz/h_MHz": {"HSE06": -6.83, "DD-PBE0": -6.83, "r²SCAN": -6.53, "PBEsol": -6.41, "PBEsol on the mesh": -6.32}, "η_in_HSE06": 0.06}, {"nucleus": "¹⁷O", "count": 2, "place_Å": "-1.62 0.94 2.54", "from_the_nearest_atom_with_the_most_spin_Å": 3.16, "neighbours": "4 Zn at 1.97 to 1.99 Å", "spin_on_each_atom": {"HSE06": 0.027, "DD-PBE0": 0.028, "r²SCAN": 0.031, "PBEsol": 0.032, "PBEsol on the mesh": 0.034}, "spin_in_its_sphere_in_HSE06": {"s": 0.001, "p": 0.025}, "isotropic_a_MHz": {"HSE06": -7.94, "DD-PBE0": -7.62, "r²SCAN": -8.02, "PBEsol": -5.04, "PBEsol on the mesh": -5.12}, "core's_part_of_a_in_HSE06_MHz": 4.1, "axial_b_MHz": {"HSE06": -4.97, "DD-PBE0": -5.04, "r²SCAN": -5.53, "PBEsol": -5.45, "PBEsol on the mesh": -5.61}, "principal_values_in_HSE06_MHz": [-17.9, -3.02, -2.91], "axis_of_b_in_HSE06": "-0.48 0.21 0.85", "quadrupole_coupling_eQVzz/h_MHz": {"HSE06": -0.3, "DD-PBE0": -0.31, "r²SCAN": -0.31, "PBEsol": -0.32, "PBEsol on the mesh": -0.31}, "η_in_HSE06": 0.72}, {"nucleus": "⁶⁷Zn", "count": 1, "place_Å": "-0.01 0.11 -2.01", "from_the_nearest_atom_with_the_most_spin_Å": 2.01, "neighbours": "3 O at 1.96 to 1.98 Å and 1 N at 2.01 Å", "spin_on_each_atom": {"HSE06": 0.045, "DD-PBE0": 0.046, "r²SCAN": 0.044, "PBEsol": 0.043, "PBEsol on the mesh": 0.045}, "spin_in_its_sphere_in_HSE06": {"s": 0.001, "p": 0.019, "d": 0.028}, "isotropic_a_MHz": {"HSE06": -0.19, "DD-PBE0": -0.77, "r²SCAN": -10.5, "PBEsol": -5.42, "PBEsol on the mesh": -4.57}, "axial_b_MHz": {"HSE06": 6.99, "DD-PBE0": 7.04, "r²SCAN": 6.53, "PBEsol": 5.36, "PBEsol on the mesh": 5.86}, "principal_values_in_HSE06_MHz": [13.8, -9.19, -5.18], "axis_of_b_in_HSE06": "0.00 -0.20 0.98", "quadrupole_coupling_eQVzz/h_MHz": {"HSE06": -8.29, "DD-PBE0": -8.36, "r²SCAN": -8.26, "PBEsol": -7.56, "PBEsol on the mesh": -7.81}, "η_in_HSE06": 0.53}, {"nucleus": "⁶⁷Zn", "count": 2, "place_Å": "-1.67 0.91 0.55", "from_the_nearest_atom_with_the_most_spin_Å": 1.98, "neighbours": "3 O at 1.95 to 1.99 Å and 1 N at 1.98 Å", "spin_on_each_atom": {"HSE06": 0.033, "DD-PBE0": 0.033, "r²SCAN": 0.037, "PBEsol": 0.041, "PBEsol on the mesh": 0.041}, "spin_in_its_sphere_in_HSE06": {"p": 0.009, "d": 0.025}, "isotropic_a_MHz": {"HSE06": -4.17, "DD-PBE0": -4.2, "r²SCAN": -9.42, "PBEsol": -3.62, "PBEsol on the mesh": -4.53}, "axial_b_MHz": {"HSE06": 5.32, "DD-PBE0": 5.38, "r²SCAN": 5.71, "PBEsol": 5.48, "PBEsol on the mesh": 5.56}, "principal_values_in_HSE06_MHz": [-10.4, -8.54, 6.47], "axis_of_b_in_HSE06": "0.97 -0.24 -0.07", "quadrupole_coupling_eQVzz/h_MHz": {"HSE06": 4.8, "DD-PBE0": 4.81, "r²SCAN": 4.75, "PBEsol": 5.23, "PBEsol on the mesh": 5.07}, "η_in_HSE06": 0.5}, {"nucleus": "¹⁷O", "count": 4, "place_Å": "1.60 -2.78 0.00", "from_the_nearest_atom_with_the_most_spin_Å": 3.21, "neighbours": "4 Zn at 1.97 to 1.99 Å", "spin_on_each_atom": {"HSE06": 0.013, "DD-PBE0": 0.013, "r²SCAN": 0.018, "PBEsol": 0.023, "PBEsol on the mesh": 0.022}, "spin_in_its_sphere_in_HSE06": {"p": 0.012}, "isotropic_a_MHz": {"HSE06": -2.53, "DD-PBE0": -2.37, "r²SCAN": -3.52, "PBEsol": -2.32, "PBEsol on the mesh": -2.1}, "core's_part_of_a_in_HSE06_MHz": 1.98, "axial_b_MHz": {"HSE06": -2.58, "DD-PBE0": -2.62, "r²SCAN": -3.43, "PBEsol": -4.11, "PBEsol on the mesh": -3.84}, "principal_values_in_HSE06_MHz": [-7.68, 0.14, -0.04], "axis_of_b_in_HSE06": "-0.62 0.78 -0.01", "quadrupole_coupling_eQVzz/h_MHz": {"HSE06": 0.16, "DD-PBE0": 0.16, "r²SCAN": 0.2, "PBEsol": 0.27, "PBEsol on the mesh": 0.26}, "η_in_HSE06": 0.44}, {"nucleus": "¹⁷O", "count": 2, "place_Å": "-1.65 0.97 -2.65", "from_the_nearest_atom_with_the_most_spin_Å": 3.27, "neighbours": "4 Zn at 1.96 to 1.98 Å", "spin_on_each_atom": {"HSE06": 0.004, "DD-PBE0": 0.004, "r²SCAN": 0.004, "PBEsol": 0.004, "PBEsol on the mesh": 0.005}, "spin_in_its_sphere_in_HSE06": {"p": 0.004}, "isotropic_a_MHz": {"HSE06": 1.14, "DD-PBE0": 1.15, "r²SCAN": 1.11, "PBEsol": 1.52, "PBEsol on the mesh": 1.56}, "core's_part_of_a_in_HSE06_MHz": 0.64, "axial_b_MHz": {"HSE06": -1.16, "DD-PBE0": -1.18, "r²SCAN": -1.19, "PBEsol": -1.13, "PBEsol on the mesh": -1.17}, "principal_values_in_HSE06_MHz": [2.41, 2.17, -1.18], "axis_of_b_in_HSE06": "0.37 -0.33 0.87", "quadrupole_coupling_eQVzz/h_MHz": {"HSE06": -0.27, "DD-PBE0": -0.28, "r²SCAN": -0.29, "PBEsol": -0.31, "PBEsol on the mesh": -0.3}, "η_in_HSE06": 0.79}], "agreement_between_methods": {"about": "Each is against HSE06. The overlap is 1 − Σ|s − s′|/Σ(|s| + |s′|) over all atoms, and is 1 where their spins are the same. The counts and the mean are over the shells above that have a principal value of 5 MHz or more in HSE06, and the mean is of the changes' sizes, in the principal value whose axis lies nearest to that of HSE06's largest. DD-PBE0 has nearly HSE06's share of exact exchange in this host, so their agreement is little test.", "DD-PBE0": {"overlap_of_the_atoms'_spins": 0.99, "shells_with_the_same_sign_of_a": "7 of 7", "same_strongest_shell": true, "mean_change_in_the_largest_principal_value_percent": 1}, "r²SCAN": {"overlap_of_the_atoms'_spins": 0.91, "shells_with_the_same_sign_of_a": "7 of 7", "same_strongest_shell": true, "mean_change_in_the_largest_principal_value_percent": 31}, "PBEsol": {"overlap_of_the_atoms'_spins": 0.78, "shells_with_the_same_sign_of_a": "7 of 7", "same_strongest_shell": true, "mean_change_in_the_largest_principal_value_percent": 26}}, "host_crystal": {"space_group": "P6_3mc", "primitive_cell_Å": ["3.2354 0.0000 0.0000", "-1.6177 2.8020 0.0000", "0.0000 0.0000 5.2115"], "supercell_matrix": [[2, 4, -1], [1, -3, -1], [-4, -3, -1]], "nearest_image_Å": 12.4}, "run_times": ["a rough start in PBEsol or PBEsol+U, an HSE06 relaxation, and the couplings in HSE06 and then in the three other methods, and in PBEsol on a mesh, in VASP (140 atoms): 4,885 s on 32 vCPUs (AMD EPYC)."]}